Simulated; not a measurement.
{"formula": "Pd2HfGa", "space_group": "Fm-3m", "property": "relaxed structure and ground state", "method": {"name": "AM05", "program": "VASP 6.6.1", "in_general": "The crystal is relaxed with density functional theory in VASP, a plane-wave PAW code, using AM05, a GGA functional, with spin. DFT starts from a learned potential's guess (PET-MAD or PET-OMat) where that lies near the starting structure, and from the starting structure too where the guess goes far. A few collinear magnetic orders are tried wherever a moment survives, and the relaxation keeps the starting symmetry unless such an order lowers it. All this is at 0 K, for perfectly ordered crystals, without zero-point energy, spin–orbit coupling, a Hubbard U or long-range dispersion forces. VASP gives the energies, forces and stresses, and our own optimiser moves the atoms and the cell, with the stress corrected for the finite cutoff."}, "values": {"volume_Å3_per_atom": 15.86, "density_g_per_cm3": 12.07, "formation_energy_eV_per_atom": -0.763, "band_gap_eV": 0.0, "magnetic_order": "none"}, "structure": {"cell": {"a": 6.331}, "sites": [["Pd", "8c", 0.25, 0.25, 0.25], ["Hf", "4a", 0, 0, 0], ["Ga", "4b", 0.5, 0.5, 0.5]], "relaxed_in": "AM05", "starting_structure": "a calculated one from the Alexandria database", "before_relaxation": {"space_group": "Fm-3m", "cell": {"a": 6.421}, "sites": [["Pd", "8c", 0.25, 0.25, 0.25], ["Hf", "4a", 0, 0, 0], ["Ga", "4b", 0.5, 0.5, 0.5]]}}, "notes_on_the_results": {"notes": ["Relaxed Pd₂HfGa: space group Fm-3m, 4 atoms in the primitive cell, 15.86 Å³ per atom, 12.07 g/cm³", "Neighbours: Pd has 4 Ga at 2.74 Å, 4 Hf at 2.74 Å and 6 Pd at 3.17 Å. Hf has 8 Pd at 2.74 Å and 6 Ga at 3.17 Å. Ga has 8 Pd at 2.74 Å and 6 Hf at 3.17 Å.", "Formation energy: −0.763 eV per atom, from fcc Pd (space group Fm-3m), hcp Hf (space group P6_3/mmc) and α-Ga (space group Cmce).", "Magnetism: no moments. No lower state came from starting with parallel spins.", "Band gap (AM05): none, so it is a metal. The density of states at the Fermi level, averaged over about 0.1 eV, is 0.56 per eV per atom."]}, "run_times": {"this_calculation": ["The learned potential PET-MAD, first guess at the structure, which DFT may not use (4 atoms): 13 s on 4 vCPUs (Intel Xeon).", "VASP, AM05 single point, 3 runs (4 atoms, light settings): from 14 s (7×7×7 k-mesh, spin-polarised) to 22 s (4×4×4 k-mesh, spin-polarised) on 16 vCPUs, summing to 52 s.", "The learned potential PET-OMat, finite-difference Hessian to precondition DFT's relaxation, 2 runs (4 atoms): 8 s each on 4 vCPUs (Intel Xeon).", "VASP, AM05 relaxation, 2 runs (4 atoms, 3 steps): 44 s (7×7×7 k-mesh) and 94 s (12×12×12 k-mesh) on 16 vCPUs.", "VASP, AM05 single point with band energies (4 atoms, 9×9×9 k-mesh, bands at 72 k-points): 40 s on 16 vCPUs (AMD EPYC).", "Together these used 63 vCPU-minutes."]}}